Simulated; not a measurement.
{"series": "Displacing an atom A, bonded to 4 X, in crystals AX of the wurtzite structure, with the kick's direction fixed (about 3° off the line of one of its bonds, away from that neighbour, 67° from pointing at a bonded neighbour)", "what_changes": "the crystal", "about": "These values are gathered from the members' own records, and the series may have further members that aren't given here. A pair of members is compared in the methods that have both. The methods disagree on it if two put it in opposite orders, each by more than any stated margin, and it's otherwise too close to tell if one is within that margin. Signs are counted likewise. A percentage is null where the mean size is within the margin. Agreement between methods doesn't show that they're right.", "quantities": [{"quantity": "the threshold displacement energy for any lasting damage, in eV", "methods_and_checks": ["Molecular dynamics in r²SCAN, in VASP, from rest, in cells of about 140 to 200 atoms. The damage may be among any of the crystal's elements, and not only the struck one. In tetrahedral semiconductors this method passed its check against measurements. It sets r²SCAN's least threshold for a vacancy and an interstitial, over 10 to 16 directions, against one study's least threshold for each atom, as measured by irradiation with electrons: Si in Si, 10.4 against 12.9 eV (−19%, Loferski and Rappaport, Phys. Rev. 111, 432 (1958)); Ge in Ge, 9.52 against 14.5 eV (−34%, Loferski and Rappaport, Phys. Rev. 111, 432 (1958)); C in diamond, 31.1 against 35 eV (−11%, Phys. Rev. B 14, 3690 (1976)); C in SiC (3C), 18 against 21 eV (−14%, Limoge, C. R. Physique 9, 370 (2008)); As in GaAs, 10.4 against 10 eV (+4%, Barry et al., IEEE Trans. Nucl. Sci. 37, 1726 (1990)); P in InP, 10.4 against 8 eV (+30%, Massarani and Bourgoin, Phys. Rev. B 34, 2470 (1986)); Ga in GaN, 23.7 against 19 eV (+25%, IEEE Trans. Nucl. Sci. (2002)). The median error is 19%, against a pass mark of 25%. Of the 13 pairs whose measured values differ by a factor of 1.5 or more, 11 are in the right order, against a mark of 80%, and the error in their log ratios is 32% of those ratios' size, against a mark of 50%. Our rule for an empty site was changed after InP's first results had been seen. That is 7 of the 14 atoms that were planned, and the rest were left out for their cost and their little use in chips. Indium in InP wasn't among them, as its two measurements disagree (3 to 4 eV, and 6.7), but our 10.4 eV is at least 55% over both, and with 6.7 the pairs' order would just miss its mark. Our damage may be among any element and has to last only a picosecond or less, whereas a measurement is put down to one element, and sees only defects that last far longer."], "members": [{"member": "Al in AlN", "r²SCAN": 28.4}, {"member": "Ga in GaN", "r²SCAN": 23.7}]}, {"quantity": "the threshold displacement energy for a vacancy and an interstitial, in eV", "methods_and_checks": ["Molecular dynamics in r²SCAN, in VASP, from rest, in cells of about 140 to 200 atoms. The damage may be among any of the crystal's elements, and not only the struck one. In tetrahedral semiconductors this method passed its check against measurements. It sets r²SCAN's least threshold for a vacancy and an interstitial, over 10 to 16 directions, against one study's least threshold for each atom, as measured by irradiation with electrons: Si in Si, 10.4 against 12.9 eV (−19%, Loferski and Rappaport, Phys. Rev. 111, 432 (1958)); Ge in Ge, 9.52 against 14.5 eV (−34%, Loferski and Rappaport, Phys. Rev. 111, 432 (1958)); C in diamond, 31.1 against 35 eV (−11%, Phys. Rev. B 14, 3690 (1976)); C in SiC (3C), 18 against 21 eV (−14%, Limoge, C. R. Physique 9, 370 (2008)); As in GaAs, 10.4 against 10 eV (+4%, Barry et al., IEEE Trans. Nucl. Sci. 37, 1726 (1990)); P in InP, 10.4 against 8 eV (+30%, Massarani and Bourgoin, Phys. Rev. B 34, 2470 (1986)); Ga in GaN, 23.7 against 19 eV (+25%, IEEE Trans. Nucl. Sci. (2002)). The median error is 19%, against a pass mark of 25%. Of the 13 pairs whose measured values differ by a factor of 1.5 or more, 11 are in the right order, against a mark of 80%, and the error in their log ratios is 32% of those ratios' size, against a mark of 50%. Our rule for an empty site was changed after InP's first results had been seen. That is 7 of the 14 atoms that were planned, and the rest were left out for their cost and their little use in chips. Indium in InP wasn't among them, as its two measurements disagree (3 to 4 eV, and 6.7), but our 10.4 eV is at least 55% over both, and with 6.7 the pairs' order would just miss its mark. Our damage may be among any element and has to last only a picosecond or less, whereas a measurement is put down to one element, and sees only defects that last far longer."], "members": [{"member": "Al in AlN", "r²SCAN": 28.4}, {"member": "Ga in GaN", "r²SCAN": 23.7}]}, {"quantity": "the energy stored in the relaxed damage that the weakest damaging kick leaves, in eV", "methods_and_checks": ["Single points in VASP, without spin, on the damage that r²SCAN's molecular dynamics left, relaxed in r²SCAN. The members' damage may be of different kinds. These energies haven't been checked against measurements."], "members": [{"member": "Al in AlN", "r²SCAN": 11.58, "PBEsol": 11.05, "RPBE": 11.32, "HSE06": 11.48}, {"member": "Ga in GaN", "r²SCAN": 11.76, "PBEsol": 11.09, "RPBE": 11.42, "HSE06": 11.72}], "agreement": {"margin": 0.2, "all methods": {"on_each_member's_sign": {"agree": 2, "disagree": 0}, "on_each_pair's_order": {"agree": 0, "disagree": 0, "too_close_to_tell": 1}}, "PBEsol against r²SCAN": {"on_each_member's_sign": {"agree": 2, "disagree": 0}, "on_each_pair's_order": {"agree": 0, "disagree": 0, "too_close_to_tell": 1}, "mean_difference": -0.6, "mean_absolute_difference_as_percent_of_the_mean_size": 5.1, "mean_absolute_difference_in_changes_between_members_as_percent_of_their_mean_size": null}, "RPBE against r²SCAN": {"on_each_member's_sign": {"agree": 2, "disagree": 0}, "on_each_pair's_order": {"agree": 0, "disagree": 0, "too_close_to_tell": 1}, "mean_difference": -0.3, "mean_absolute_difference_as_percent_of_the_mean_size": 2.6, "mean_absolute_difference_in_changes_between_members_as_percent_of_their_mean_size": null}, "HSE06 against r²SCAN": {"on_each_member's_sign": {"agree": 2, "disagree": 0}, "on_each_pair's_order": {"agree": 0, "disagree": 0, "too_close_to_tell": 1}, "mean_difference": -0.07, "mean_absolute_difference_as_percent_of_the_mean_size": 0.6, "mean_absolute_difference_in_changes_between_members_as_percent_of_their_mean_size": null}}}]}